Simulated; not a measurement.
{"formula": "ScSe0.233As0.767", "space_group": "Fm-3m", "property": "random alloy", "of": {"alloy": "ScSe1-xAsx", "x": 0.767}, "method": {"name": "r²SCAN on a special quasirandom cell of 60 atoms, at 0 K and without the entropy of mixing", "program": "The DFT code, and icet 4.0 for the arrangement", "known_error": "We have no test on such alloys, and in our tests on eight alloys of two metals, the mixing energy missed the measured or fitted one by 17 meV per atom on average, and by 48 in Cu–Au."}, "notes": ["Neither end member was found to have moments, and the cell was calculated without spin.", "The distances are means over each shared site's 6 nearest atoms.", "The formation energy is relative to hcp Sc (ferromagnetic in r²SCAN, unlike the real metal; the moments lower that metal by about 40 meV per Sc atom), black As (not its usual form) and trigonal Se."], "structure": {"cell": {"a": 5.472}, "sites": [["Sc", "4a", 0, 0, 0], [{"Se": 0.233, "As": 0.767}, "4b", 0.5, 0.5, 0.5]], "relaxed_in": "r²SCAN", "starting_structure": "one between the relaxed ScSe and ScAs, both begun in the structure of ScSe, which is a measured one from the Crystallography Open Database"}, "values": {"mixing_energy_meV_per_atom": -49.9, "interaction_parameter_eV_per_shared_site": -0.558, "formation_energy_eV_per_atom": -1.692, "density_g_per_cm3": 4.9, "volume_Å3_per_atom": 20.48, "volume_above_vegards_law_percent": 0.0, "mean_nearest_neighbour_distances_Å": {"Sc–Se": 2.78, "Sc–As": 2.72}}, "ground_state": {"method": "r²SCAN", "program": "dft", "energy_above_hull_meV_per_atom": 3}, "notes_on_the_results": {"notes": ["Among measured and predicted phases the hull is of Sc5As4Se (I4/m) and Sc3As2Se (Immm), and lies 53 meV per atom below the end members in this structure, from which the mixing energy is taken.", "The mixing energy takes the end members on the cell's own k-points, and would be −49.9 meV per atom with them on their usual meshes. In our tests on small cells of metals, the k-points left errors of up to 4 meV per atom in the mixing energy.", "The structure is the supercell's average, in ScSe's symmetry, and the atoms lie up to 0.13 Å from its sites. A learned potential took the relaxation's first steps, and DFT finished it."]}, "run_times": {"this_property": ["r²SCAN single point, 8 runs: from 3 s (2 atoms, 6×6×6 k-mesh, spin-polarised) to 6 s (4 atoms, 864 k-points, spin-polarised, light settings) on 4 vCPUs (AMD EPYC), summing to 36 s.", "r²SCAN relaxation, 2 runs (2 atoms): 5 s (13×13×13 k-mesh, 4 steps) and 6 s (17×17×17 k-mesh, 2 steps) on 4 vCPUs (AMD EPYC).", "r²SCAN single point with band energies (2 atoms, 10×10×10 k-mesh, bands at 177 k-points): 4 s on 4 vCPUs (AMD EPYC).", "The learned potential PET-MAD, first guess at the structure, which DFT may not use (2 atoms): 8 s on 4 vCPUs (Intel Xeon).", "r²SCAN single point, 6 runs (2 atoms): from 4 s (6×6×6 k-mesh, spin-polarised) to 17 s (2,880 k-points) on 4 vCPUs (Intel Xeon), summing to 54 s.", "r²SCAN single point (60 atoms, 96 k-points): 3.0 min on 16 vCPUs (AMD EPYC).", "r²SCAN relaxation, 2 runs (2 atoms, 4 steps): 7 s (13×13×13 k-mesh) and 10 s (17×17×17 k-mesh) on 4 vCPUs (Intel Xeon).", "r²SCAN relaxation (60 atoms, 36 k-points, 4 steps): 3.9 min on 16 vCPUs (Intel Xeon).", "r²SCAN single point with band energies (2 atoms, 10×10×10 k-mesh, bands at 177 k-points): 6 s on 4 vCPUs (AMD EPYC).", "The learned potential PET-MAD, relaxations of the shaken end members, with the choice of their supercell (60 atoms): 23 s on 4 vCPUs (AMD EPYC).", "icet and the learned potential PET-MAD, search for a special quasirandom structure, and its relaxation to start DFT from (60 atoms): 32 s on 4 vCPUs (AMD EPYC).", "Together these used 2.0 vCPU-hours.", "Its runs, timed or not, include those on its pure end members."]}}